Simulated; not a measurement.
{"formula": "Gd4Fe4O11", "space_group": "P1", "property": "relaxed structure and formation energy", "method": {"name": "r²SCAN+U (U = 2.5 eV on Fe)", "program": "dft", "known_error": "On oxides and halides with a U in our tests, it missed measured formation enthalpies by 0.03 eV per atom and volumes by 1% on average. Its competing phases and elements may have used any of our builds. Put on one zero, their energies agreed within 0.13 meV per atom in nine of ten, but about one magnetic run in fifty ended in another state."}, "notes": ["The hull is built from a list of measured and predicted phases of these elements, in the same method. Most of those were relaxed by a learned potential and then loosely by DFT, which in a few left the potential's cell as it was.", "The energies of the metals with a U, and of O₂, F₂ and Cl₂, each have a shift that is fitted to measured formation enthalpies.", "A label such as Gd1 counts that element's sites, in the structure's order.", "The formation energy is relative to ferromagnetic hcp Gd, Fe's fitted energy and O₂'s fitted energy.", "Our list of phases has no other structure of this formula, so none was compared.", "In our tests on oxides, the gap in r²SCAN with a U missed measured ones by 0.5 eV on average, and was about as often too wide as too narrow.", "r²SCAN+U can choose the wrong magnetic order, or give one to a crystal that really has none."], "caution": "Some of these results are doubtful; see the notes after them.", "structure": {"cell": {"a": 5.378, "b": 5.71, "c": 7.634, "alpha": 90.48, "beta": 91.02, "gamma": 91.51}, "sites": [["Gd", "1a", 0, 0, 0], ["Gd", "1a", -0.0006, 0.8689, 0.4959], ["Gd", "1a", 0.4892, 0.3489, 0.5011], ["Gd", "1a", 0.5314, 0.5053, 0.9839], ["Fe", "1a", -0.0128, 0.4225, 0.2463], ["Fe", "1a", 0.01, 0.4332, 0.7467], ["Fe", "1a", 0.5135, 0.9585, 0.2358], ["Fe", "1a", 0.5007, 0.9286, 0.7463], ["O", "1a", 0.1122, 0.4062, 1.0007], ["O", "1a", 0.1714, 0.129, 0.3035], ["O", "1a", 0.2004, 0.1297, 0.6971], ["O", "1a", 0.3102, 0.6295, 0.682], ["O", "1a", 0.3932, 0.887, 0.9954], ["O", "1a", 0.5976, 0.9648, 0.497], ["O", "1a", 0.6244, 0.3023, 0.217], ["O", "1a", 0.7014, 0.233, 0.8002], ["O", "1a", 0.8132, 0.7543, 0.1953], ["O", "1a", 0.8105, 0.7394, 0.8001], ["O", "1a", 0.8978, 0.471, 0.5025]], "relaxed_in": "r²SCAN+U (U = 2.5 eV on Fe)", "before_relaxation": {"source": "a calculated one from the Open Quantum Materials Database", "space_group": "P1", "cell": {"a": 5.303, "b": 5.686, "c": 7.591, "alpha": 90.05, "beta": 90.53, "gamma": 91.32}, "sites": [["Gd", "1a", 0, 0, 0], ["Gd", "1a", 0.0185, 0.8606, 0.4961], ["Gd", "1a", 0.5077, 0.3359, 0.4821], ["Gd", "1a", 0.556, 0.4899, 0.9792], ["Fe", "1a", 0.0171, 0.428, 0.2385], ["Fe", "1a", 0.033, 0.4249, 0.739], ["Fe", "1a", 0.5093, 0.9208, 0.234], ["Fe", "1a", 0.5153, 0.9183, 0.7413], ["O", "1a", 0.1391, 0.394, 0.992], ["O", "1a", 0.2008, 0.0994, 0.2947], ["O", "1a", 0.2179, 0.1213, 0.6854], ["O", "1a", 0.3364, 0.6145, 0.6681], ["O", "1a", 0.3957, 0.8685, 0.987], ["O", "1a", 0.6163, 0.9543, 0.4917], ["O", "1a", 0.6811, 0.248, 0.1927], ["O", "1a", 0.7211, 0.2228, 0.792], ["O", "1a", 0.8079, 0.735, 0.1869], ["O", "1a", 0.8347, 0.7309, 0.7961], ["O", "1a", 0.9201, 0.463, 0.4902]]}}, "values": {"formation_energy_eV_per_atom": -2.709, "energy_above_hull_meV_per_atom": 94, "band_gap_eV": 1.31, "gap_is_direct": false, "least_direct_gap_eV": 1.34, "density_g_per_cm3": 7.29, "volume_Å3_per_atom": 12.33, "magnetic_order": "ferrimagnetic", "kind_of_order_is_decided_in_this_method": false, "net_moment_μB_per_formula_unit": 0.0, "dimensions_of_bonding": 3, "is_polar": true, "nearest_neighbours_Å": {"Fe–O": 1.96, "Gd–O": 2.19}, "neighbours": {"Gd1": "7 O at 2.23 to 2.67 Å [1 more O at 3.17 Å]", "Gd2": "7 O at 2.24 to 2.65 Å and 2 Fe at 3.15 and 3.17 Å [1 more O at 3.25 Å]", "Gd3": "7 O at 2.28 to 2.63 Å and 6 Fe at 3.01 to 3.36 Å [1 more O at 3.27 Å]", "Gd4": "7 O at 2.19 to 2.68 Å [1 more O at 3.19 Å]", "Fe1": "5 O at 2.01 to 2.17 Å and 5 Gd at 3.05 to 3.36 Å [FeO₅ square pyramid]", "Fe2 and Fe4": "6 O at 1.96 to 2.12 Å [FeO₆ octahedron, angles 86 to 95°]", "Fe3": "5 O (1 at 1.97, 3 at 2.04 and 1 at 2.17 Å) [FeO₅ square pyramid]", "O1, O5, O6 and O11": "2 Fe at 1.96 to 2.04 Å and 2 Gd at 2.23 to 2.38 Å", "O2, O3, O4 and O10": "2 Fe at 2.01 to 2.17 Å and 3 Gd at 2.29 to 2.68 Å", "O7": "2 Fe at 2.04 and 2.06 Å and 2 Gd at 2.19 and 2.32 Å", "O8 and O9": "2 Fe at 2.04 to 2.17 Å and 3 Gd (1 at 2.28 to 2.30 and 2 at 2.56 to 2.63 Å)"}, "shortest_distances_of_other_pairs_Å": {"Fe–Fe": 3.63, "Gd–Gd": 3.74}, "lowest_mixture_of_other_formulas": [{"formula": "GdFeO3", "space_group": "Pnma", "share_of_atoms": 0.877, "formation_energy_eV_per_atom": -2.815, "structure_is_from": "the Materials Project"}, {"formula": "Gd2O3", "space_group": "Ia-3", "share_of_atoms": 0.088, "formation_energy_eV_per_atom": -3.81, "structure_is_from": "the Materials Project"}, {"formula": "Fe", "share_of_atoms": 0.035}], "energy_above_that_mixture_meV_per_atom": 94}, "notes_on_the_results": {"notes": ["DFT reaches this structure both by itself and after a learned potential has taken the relaxation's first steps. No distortion of lower symmetry was looked for, except any that an order of spins or orbitals brings, so the crystal may be unstable against one.", "The crystal's relaxation moved far from the starting structure.", "Through their 7 O, Gd1 and Gd2 each share a face with 1 Fe, edges with 3 Gd and 4 Fe, and corners with 6 Gd and 3 Fe. Through its 7 O, Gd3 shares faces with 2 Fe, edges with 2 Gd and 3 Fe, and corners with 7 Gd and 2 Fe. Through its 7 O, Gd4 shares a face with 1 Fe, edges with 2 Gd and 4 Fe, and corners with 7 Gd and 3 Fe. Through its 5 O, Fe1 shares edges with 4 Gd, and corners with 4 Gd and 5 Fe (Fe–O–Fe 124 to 147°). Through their 6 O, Fe2 and Fe4 each share faces with 2 Gd, edges with 4 Gd, and corners with 2 Gd and 6 Fe (Fe–O–Fe 140 to 151°). Through its 5 O, Fe3 shares a face with 1 Gd, edges with 3 Gd, and corners with 3 Gd and 5 Fe (Fe–O–Fe 124 to 151°).", "The lowest calculated mixture of competing phases rests on the fitted energy of Fe, with which that metal's compounds are usually off by 0.1 eV for each of its atoms, and seldom by over 0.3. Alloys and other metal-rich compounds of Fe are left out in r²SCAN+U, and one of them might lower the mixture.", "The magnetic order is undecided, since the lowest states are too close to rank with confidence. Its opposed Gd and Fe moments are equal, as in an antiferromagnet, and it counts as ferrimagnetic only because no symmetry relates their sites.", "Occupations of the d shells' natural orbitals, out of 1 for each spin, with U = 2.5 eV on Fe: Fe1, majority 1.00, 0.99 × 2, 0.98, 0.96 and minority 0.88, 0.18, 0.10, 0.06, 0.05; Fe2, majority 1.00 × 3, 0.99 × 2 and minority 0.29, 0.26, 0.10 × 2, 0.08; Fe3, majority 1.00, 0.99 × 2, 0.98, 0.97 and minority 0.91, 0.18, 0.10, 0.06, 0.05; Fe4, majority 1.00 × 2, 0.99 × 3 and minority 0.28, 0.27, 0.10 × 2, 0.09.", "The electrons with a U may settle in several states, and this is the lowest that a search found in this cell.", "The band gap runs from the top of the valence bands at a point near k = (0.21, 0.45, 0.48) in the spin of the positive moments to the bottom of the conduction bands at the zone-boundary point k = (0.5, 0, −0.5) in the other. The least direct gap within one spin lies at the zone-boundary point k = (0.5, 0, −0.5). Here k is in the reciprocal axes of the conventional cell."]}, "run_times": {"relaxation_and_ground_state": ["The learned potential PET-OMat, first guess at the structure, which DFT may not use (19 atoms): 9 s on 4 vCPUs (Intel Xeon).", "r²SCAN+U single point, 14 runs (19 atoms, spin-polarised): from 26 s (24 k-points, light settings) to 15 min (192 k-points) on 4 vCPUs, summing to 45 min.", "r²SCAN+U single point, 137 runs (spin-polarised): from 14 s (19 atoms, 80 k-points, light settings) to 3.5 min (38 atoms, 40 k-points, light settings) on 16 vCPUs, summing to 2.0 h.", "r²SCAN+U search for the lowest filling of the orbitals, 4 runs (19 atoms, 12 k-points, spin-polarised, light settings): 1.9 to 7.5 min each on 4 vCPUs, summing to 16 min.", "r²SCAN+U relaxation, 3 runs (19 atoms, 80 k-points, spin-polarised): from 4.8 min (5 steps) to 9.4 min (13 steps) on 4 vCPUs (Intel Xeon), summing to 21 min.", "r²SCAN+U relaxation (19 atoms, 48 k-points, spin-polarised, 6 steps): 7 s on one H100 GPU.", "r²SCAN+U relaxation, 7 runs (spin-polarised): from 37 s (19 atoms, 36 k-points, 6 steps) to 4.9 min (19 atoms, 80 k-points, 13 steps) on 16 vCPUs, summing to 19 min.", "r²SCAN+U single point with band energies, 3 runs (19 atoms, 168 k-points, spin-polarised): from 44 s (bands at 156 k-points) to 2.1 min (bands at 15 k-points) on 16 vCPUs, summing to 4.5 min.", "Together these used 44 vCPU-hours and 7 s of an H100."]}}